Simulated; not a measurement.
{"formula": "WS2", "space_group": "P6_3/mmc", "property": "point defect", "of": {"defect": "Cl on S's site"}, "method": {"name": "r²SCAN+rVV10 supercell at one k-point, searched from several starting structures in PBEsol, corrected for its size, and set against HSE06's band edges", "program": "VASP 6.6.1, with our DFT code for the band edges and the permittivity, and pydefect 0.10.1 for the correction", "known_error": "Twenty donors' levels were 0.15 eV from measured ones on average, but the seven deeper than 0.1 eV were 0.4 off and the worst 1.4; formation energies were 0.5 eV off for Schottky and Frenkel pairs, nearly all in halides, and a like calculation of neutral oxygen vacancies was 0.8 eV off."}, "notes": ["Charges from +1 to −1 were calculated, in a supercell of 54 atoms whose images lie 9.5 Å apart. There, at one mean-value k-point, away from Γ, VASP relaxed ten defect structures with PBEsol, and then, with r²SCAN+rVV10, the best at each charge that the defect held. A relaxation stops, often at its first step in the second functional, once it is predicted to gain under 4 meV more in the first or 8 meV in the second, and that gain is counted. One that runs out of steps may have up to 50 meV left. The size correction (after Kumagai and Oba) uses a static permittivity of 5.2 to 13.2 by axis.", "Cl₂ is taken as no richer than at 1000 K and 1 bar, and all else is at 0 K.", "Only the nearest neighbours are listed, so longer bonds may be left out.", "The remaining notes are on the crystal's structure and ground state.", "A crystal with this formula and space group has been made, but this one began from another, predicted structure, and needn't have the same arrangement of atoms.", "The gap in r²SCAN+rVV10 is typically 20 to 30% too narrow, by our tests."], "caution": "Some of these results are doubtful; see the notes after them.", "values": {"host_band_gap_eV": 1.66, "stable_charges": null, "transition_levels": [{"charges": "+1/0", "above_valence_band_eV": null, "below_conduction_band_eV": null}, {"charges": "0/-1", "above_valence_band_eV": null, "below_conduction_band_eV": null}], "formation_energy_with_fermi_level_at_valence_band_top_eV": {"+1": 0.55, "0": null, "-1": 3.18}, "formation_energy_with_fermi_level_in_mid_gap_eV": null, "growth_for_these_energies": {"favours_the_defect": "most", "chemical_potentials_from_elements_at_0_K_eV": {"Cl": -1.43, "S": -1.37}, "in_equilibrium_with": ["solid WCl₂ from the Materials Project"]}, "unpaired_electrons": {"+1": 0, "0": 1, "-1": 0}}, "structure": {"cell": {"a": 3.173, "c": 12.623}, "sites": [["W", "2b", 0, 0, 0.25], ["S", "4f", "1/3", "2/3", 0.1263]], "relaxed_in": "r²SCAN+rVV10", "starting_structure": "a calculated one from the Open Quantum Materials Database"}, "ground_state": {"method": "r²SCAN+rVV10", "program": "our DFT code", "energy_above_hull_meV_per_atom": 6, "magnetic_order": "none"}, "notes_on_the_results": {"notes": ["Aligned by the mean electrostatic potential, HSE06's valence-band top lies 0.23 eV below r²SCAN+rVV10's, and its conduction-band bottom 0.19 eV above r²SCAN+rVV10's, whose gap is 1.23 eV with the supercell's settings. These values leave out spin–orbit coupling, which narrows the ground state's gap by 0.06 eV. Unless it is said below, a deep level stays put while those edges move, so its depth changes by that edge's shift.", "The charges' crossing (+1/−1) lies 1.32 eV above the valence-band top.", "At a charge of +1, it has 3 W at 2.45 Å, where S had 3 W at 2.41 Å. At a charge of −1, it has 2 W at 2.49 Å and 2 S at 2.96 Å, where S had 3 W at 2.41 Å (of which 1 W is now 3.07 Å away), and lies 0.5 Å off the site. At a charge of 0 the defect has the localised electron. 49% of its orbital is on one W, with 9% on one Cl and 16% in all on two more W nearby. The first W's 5 bonds to S, of 2.40 Å, change by between −0.04 and +0.01 Å, and its bond to Cl, of 2.45 Å, lengthens by 0.32 Å.", "The following capture's numbers are only for information, and aren't settled, since the energy of one of its two charges isn't. At a charge of 0 the defect can capture a hole from the valence-band top, which frees 1.00 eV. The atoms then move, by 2.6 amu^½ Å in mass-weighted distance, and give 0.32 eV to phonons, so the emission peaks at 0.69 eV. By the forces that set off that motion, the phonons' mean energy is 24 meV, and so the Huang–Rhys factor is 13. That makes the band 0.21 eV wide at half its height in the cold, and 0.31 eV at 300 K. The two states' parabolas cross 0.37 eV up, which is the classical barrier to capture without light. Any error in HSE06's gap passes into these energies.", "At a charge of 0 the electron is loosely trapped. In our tests such ones came out up to 1.1 eV deeper than in HSE06, so that charge's energy and levels aren't settled. That charge may be the lowest in mid-gap, so the energy there isn't settled.", "These numbers aren't settled, and are only for information. The charges that came out stable are +1, 0 and −1. With the Fermi level at the valence-band top, the formation energy came out at 1.55 eV at a charge of 0. A localised carrier's energy is from an orbital of the distorted cell without it, and moves with its band edge from r²SCAN to HSE06. Counted from the valence-band top, the runs put the level (+1/0) at 1.00 eV and the level (0/−1) at 1.64 eV. In mid-gap the formation energy came out at 1.37 eV.", "The remaining notes are on the crystal's structure and ground state.", "The crystal lies 6 meV per atom above another structure of this formula, a measured one (COD 9012191) in space group P6_3/mmc too but with its atoms arranged differently."]}, "run_times": {"this_property": ["Our DFT code, r²SCAN single point, 2 runs (6 atoms): 3 s (98 k-points) and 4 s (432 k-points) on 4 vCPUs (AMD EPYC).", "Our DFT code, r²SCAN single point with band energies, 4 runs (6 atoms): from 3 s (98 k-points, bands at 14 k-points) to 6 s (243 k-points, bands at 4 k-points) on 4 vCPUs (AMD EPYC), summing to 19 s.", "Our DFT code, HSE06 single point with band energies (6 atoms, 243 k-points, bands at 4 k-points): 52 s on 16 vCPUs (AMD EPYC).", "Our DFT code, r²SCAN DFPT Γ-point phonons, permittivity and Born charges with their ground state (6 atoms, 243 k-points, further k-points of its own for the field's response): 17 s on 16 vCPUs (AMD EPYC).", "pydefect, finite-size charge corrections, 13 runs: 2 to 4 s each on 4 vCPUs (AMD EPYC), summing to 39 s.", "Its runs, timed or not, include those on the perfect crystal, and any on an element, but not those behind its hull of competing phases."]}}